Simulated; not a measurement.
{"formula": "Hg2GeO4", "space_group": "Fddd", "property": "refractive index and optical absorption", "method": {"name": "r²SCAN by independent particles, moved to HSE06's gap, without excitons, local fields, phonons or spin–orbit coupling", "program": "dft", "known_error": "In our tests on 54 crystals with direct gaps over 1.2 eV, it missed the refractive index measured below the gap by 3% on average, while Abbe numbers were about a quarter too high, and absorption near the edge was often only half the measured."}, "notes": ["Local fields would lower the index and the absorption most for light polarised perpendicular to its layers. In our tests on four layered semiconductors, that index less the one within the layers was 0.2 to 0.6 too high, so a large birefringence may be half the real one, and a small one many times too small or of the wrong sign. If p, d or f levels of Hg form a band edge, spin–orbit coupling mixes them, which can brighten a weak or forbidden transition, though not one that parity forbids, and can shrink the spread between polarisations.", "The onsets share the error of HSE06's gap. In our tests on 31 oxides and halides of Zn, Cd, Ga, In, Ge, Sn or Sb, HSE06's gap was nearly always narrower than the measured one, by 0.55 eV on average.", "The remaining notes are on the crystal's structure and ground state.", "The gap in r²SCAN is typically 20 to 30% too narrow, by our tests."], "values": {"refractive_index_at_long_wavelengths": 2.07, "electronic_permittivity": 4.29, "refractive_index_at_589_nm": 2.16, "refractive_index_at_589_nm_by_polarisation": {"along a": 2.09, "along b": 2.1, "along c": 2.27}, "birefringence_at_long_wavelengths": 0.183, "birefringence_at_589_nm": 0.178, "abbe_number": null, "onset_of_direct_absorption_at_1_per_μm_eV": 2.85, "onset_above_band_gap_eV": 0.37, "onset_of_direct_absorption_at_10_per_μm_eV": 3.96, "direct_absorption_at_589_nm_per_μm": 0, "efficiency_of_an_ideal_solar_cell_0.5_μm_thick_by_direct_absorption_percent": 5.6}, "structure": {"origin_choice": 2, "cell": {"a": 6.686, "b": 10.81, "c": 11.49}, "sites": [["Hg", "16f", 0.125, 0.4481, 0.125], ["Ge", "8a", 0.125, 0.125, 0.125], ["O", "32h", 0.0191, 0.272, 0.4589]], "relaxed_in": "r²SCAN", "starting_structure": "a measured one from the Crystallography Open Database"}, "ground_state": {"method": "r²SCAN", "program": "dft", "energy_above_hull_meV_per_atom": 2, "magnetic_order": "none"}, "notes_on_the_results": {"notes": ["Every transition is moved up by 0.97 eV, which makes the least direct gap 2.55 eV, as in HSE06. The band gap in HSE06 is 2.48 eV, and without phonons nothing is absorbed between the two.", "The transition across r²SCAN's least direct gap, at Γ, is forbidden or nearly so: its Kane energy 2|p|²/m is under 0.01 eV. The first transition at that point whose mean Kane energy is 1 eV or more lies 1.23 eV higher.", "Direct absorption that is under 1 per μm, but can still matter in a thick piece, begins at the least direct gap of 2.55 eV.", "Some polarisation reaches 1 per μm at 2.84 eV, and at 3.26 eV all of them do, a spread of 0.43 eV. By axis, it is first reached at 2.94 eV along a, 2.84 eV along b and 3.26 eV along c.", "Up to 10 eV, the mean ε₂, smoothed, has peaks of 3.5 at 6.6 eV and 4.0 at 8.4 eV.", "The mean index rises by 0.0842 from 656 to 486 nm, for an Abbe number of 13.7, which doesn't count, since the crystal absorbs at or near those wavelengths.", "Sunlight (AM1.5G) offers 6.5 mA/cm² above the band gap of 2.48 eV, of which a film 500 nm thick on a mirror, with no reflection at its front, absorbs 2.8 by direct transitions. With only the radiative loss of a perfect absorber with that gap, a film's efficiency would be 5.6%."]}, "run_times": {"this_property": ["HSE06 single point with band energies (14 atoms, 45 k-points, bands at 6 k-points): 28 s on 16 vCPUs (AMD EPYC).", "r²SCAN single point with independent-particle optics, 2 runs (14 atoms, 105 k-points): 13 s (1 k-point for the optics, 21 empty bands) and 2.2 min (44 empty bands) on 4 vCPUs (AMD EPYC).", "Together these used 17 vCPU-minutes."]}}